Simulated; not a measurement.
{"formula": "MoCoP", "space_group": "Pnma", "property": "phonon-limited electrical resistivity", "method": {"name": "An attempt at harmonic phonons and their coupling to the electrons by linear response in r²SCAN, without spin–orbit coupling, and then at the Boltzmann equation, whose result our own script scales to the converged plasma energy", "program": "dft", "known_error": "In our tests it gave 0.35 to 1.6 times the measured resistivities of 37 compounds, and typically 0.85 times."}, "caution": "Some of these results are doubtful; see the notes after them.", "structure": {"cell": {"a": 5.791, "b": 3.71, "c": 6.676}, "sites": [["Mo", "4c", 0.0315, 0.25, 0.1694], ["Co", "4c", 0.1396, 0.25, 0.5668], ["P", "4c", 0.2674, 0.25, 0.8808]], "relaxed_in": "r²SCAN", "starting_structure": "a calculated one from the Materials Project"}, "values": {"resistivity_300K_microohm_cm": null}, "ground_state": {"method": "r²SCAN", "program": "dft", "energy_above_hull_meV_per_atom": 0, "magnetic_order": "ferromagnetic", "kind_of_order_is_decided_in_this_method": false}, "notes_on_the_results": {"notes": ["No value is given. The ground state has moments, which a run in PBEsol didn't keep, and this calculation is of the crystal without them.", "The run's numbers follow all the same. They may be far off.", "The DFT code relaxed the crystal again in r²SCAN, where its volume is 0.2% smaller. Linear response gave its harmonic phonons and their coupling to the electrons, on a mesh that stands for a supercell 11 Å wide. The electrons' smearing of 0.4 eV, with which the phonons were calculated, can hide a weak charge-density wave. For the sums over the Fermi surface, the phonons and their coupling were interpolated onto a much denser mesh.", "By the Boltzmann equation, phonons give a perfect crystal 47.9 μΩ cm at 300 K, as the inverse of its mean conductivity. It is 88.8 along a, 33.1 along b and 47.3 along c.", "Carriers, in r²SCAN: a plasma energy of 2.39 eV, 0.42 states per eV per atom at the Fermi level, and a root mean square speed of 0.25 × 10⁶ m/s. The plasma energy is a root mean square over directions. It is 1.73 along a, 2.89 along b and 2.39 along c.", "Scattering: λ = 0.26, and λ_tr = 0.26 with each collision counted by how much it turns the current. Half of λ_tr comes from phonons under 24.0 meV. The lifetime, by Drude's formula, is 17.9 fs.", "In μΩ cm, the resistivity is 1207 λ_tr over the square of the plasma energy in eV, times 0.90 for how fully 300 K excites the phonons, and times 0.96 for the rest: the current favours the states that scatter least, and the bands change within kT of the Fermi level. With only the temperature and the phonons' excitation changed, as in Ziman's formula, it rises by 0.397% per K at 300 K, and falls to 4.83 μΩ cm at 77 K, where that formula errs high. Half of the resistivity at 77 K comes from phonons under 19.9 meV.", "The mean free path, weighted by the current, is 5.09 nm. A square wire 8 nm wide along b, the best of three directions at right angles, would have 49.8 μΩ cm, if its walls scatter every electron diffusely. Wires in other directions may differ: in our two tests on cubic metals, they gave up to 7% more in NiAl, and about twice as much in ReO₃.", "By Drude's formula, the resistivity is scaled from the plasma energy on the Fermi surface's mesh to the converged one. The mean free path isn't scaled, and its change with the mesh isn't given. With an eighth of the points on the mesh for the Fermi surface, the resistivity comes out within 1%, and the wire's differs by under 1%. The full mesh's density of states is within 3% of the converged one. The phonons' own mesh wasn't refined. At q = (0, 0, 0.5), q = (0, 0.5, 0), q = (0, 0.5, 0.5), q = (0.5, 0, 0.5), q = (0.5, 0.5, 0) and q = (0.5, 0.5, 0.5) in the reciprocal axes of the cell that is given, where a distortion would double the primitive cell, the phonons are merely interpolated, so an instability there could be missed.", "The remaining notes are on the crystal's structure and ground state.", "The magnetic order is undecided, since the lowest states are too close to rank with confidence. DFT often gives a metal weak moments that the real one lacks, so this one's may not be real."]}, "run_times": {"this_property": ["r²SCAN single point, 2 runs (12 atoms): 9 s (72 k-points) and 25 s (600 k-points) on 4 vCPUs (AMD EPYC).", "r²SCAN relaxation (12 atoms, 280 k-points, 6 steps): 9 s on 16 vCPUs (AMD EPYC).", "r²SCAN DFPT electron–phonon coupling with its ground state, Boltzmann resistivity and Eliashberg equations (12 atoms, 324 k-points, 12-point q-mesh, 6,144-point fine k- and q-mesh): 1.7 h on 60 vCPUs (Intel Xeon).", "Together these used 102 vCPU-hours."]}}